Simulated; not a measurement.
{"formula": "BaSbF7", "space_group": "P2_1/c", "property": "Mössbauer parameters", "of": {"nucleus": "121Sb"}, "method": {"name": "r²SCAN", "program": "dft", "known_error": "In our tests its isomer shifts missed 16 measured ones by 0.5 mm/s on average, and its quadrupole couplings missed 83 measured ones of various elements, three of them Sb's, by 10% in the median."}, "notes": ["The parameters are for atoms at rest. Velocities are for the γ ray of 37.13 keV. The coupling is eQVzz, for the ground level's tabulated quadrupole moment Q of −543 mb (Stone, IAEA, INDC(NDS)-0833, 2021).", "The isomer shift is against InSb, from the density at the nucleus by a straight line that is fitted to the measured shifts of 16 sites. In our tests that line put InSb itself at +0.47 mm/s, and not at zero. How well it ranks similar crystals hasn't been tested.", "Spin–orbit coupling is left out, which can move the gradients at and beside Sb. In our tests it moved some heavy elements' by next to nothing, and Bi's in Bi₂Se₃ by over half.", "Where the asymmetry is near 1, the signs and Vzz's axis say little.", "The remaining notes are on the crystal's structure and ground state.", "The gap of a halide in r²SCAN is typically 25 to 35% too narrow, by our tests."], "caution": "The crystal's structure or ground state is in some doubt; see the notes after the results.", "structure": {"cell": {"a": 5.561, "b": 9.806, "c": 10.189, "beta": 91.53}, "sites": [["Ba", "4e", 0.1882, 0.1749, 0.0098], ["Sb", "4e", 0.3307, 0.6089, 0.1838], ["F", "4e", 0.0416, 0.6909, 0.2398], ["F", "4e", 0.1161, 0.5444, 0.6128], ["F", "4e", 0.1666, 0.0508, 0.6312], ["F", "4e", 0.2712, 0.6956, 0.0187], ["F", "4e", 0.3884, 0.5406, 0.3571], ["F", "4e", 0.378, 0.0427, 0.3804], ["F", "4e", 0.516, 0.7367, 0.7395]], "relaxed_in": "r²SCAN", "starting_structure": "a calculated one from the Materials Project"}, "values": {"sites": {"Sb": {"isomer_shift_mm_per_s": 9.95, "quadrupole_coupling_mm_per_s": -1.51, "Vzz_1e21_V_per_m2": 3.44, "asymmetry": 0.82, "Vzz_axis": "towards a neighbouring F"}}}, "ground_state": {"method": "r²SCAN", "program": "dft", "energy_above_hull_meV_per_atom": 67, "magnetic_order": "none"}, "notes_on_the_results": {"notes": ["By Löwdin's projections, Sb's valence shell holds 0.87 s and 1.47 p electrons, of which the p orbital along the axis of Vzz holds 0.49 electrons, and the two across it 0.49 each on average. These counts move charge from anions to cations, so they compare only between sites with like neighbours, and to about 0.03 electron. In our tests an imbalance of under 0.2 electron followed the gradient poorly. In a few test crystals an s electron was worth about −19 mm/s of shift, and a p electron +1.", "The remaining notes are on the crystal's structure and ground state.", "The crystal lies 67 meV per atom above another structure of this formula, one built by analogy with a form of PbSbF₇, in space group P-1."]}, "run_times": {"this_property": ["r²SCAN single point with electric field gradients (36 atoms, 72 k-points): 12 s on 16 vCPUs (AMD EPYC).", "r²SCAN single point (36 atoms, 72 k-points): 47 s on 16 vCPUs (Intel Xeon).", "Together these used 16 vCPU-minutes."]}}